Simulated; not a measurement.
{"formula": "In6WO12", "space_group": "R-3", "property": "point defect", "of": {"defect": "interstitial In"}, "method": {"name": "DD-RSH-CAM supercell at one k-point, with the atoms relaxed from where r²SCAN left them after a search in PBEsol, and corrected for its size", "program": "VASP 6.6.1, with our DFT code for the band gap and the permittivities, and pydefect 0.10.1 for the correction", "known_error": "This sort of defect wasn't checked systematically, but donors' levels deeper than 0.1 eV were 0.4 eV from measured ones on average, and anion vacancies' 0.2 eV; those tests had no relaxation in the hybrid."}, "notes": ["Charges from +3 to −1 were calculated, in a supercell of 76 atoms whose images lie 9.5 Å apart. There, at one mean-value k-point, away from Γ, VASP relaxed 30 defect structures with PBEsol, and then, with r²SCAN, the best at each charge that the defect held. A relaxation stops, often at its first step in the second functional, once it is predicted to gain under 4 meV more in the first or 8 meV in the second, and that gain is counted. One that runs out of steps may have up to 50 meV left. The size correction (after Kumagai and Oba) uses a static permittivity of 18 to 45 by axis.", "Each charge's spin was chosen at a k-point that splits degenerate levels, and in PBEsol unless another came close there, so a higher one may be the true one. Only its likeliest places were calculated, so a lower one may have been missed. Only the nearest neighbours are listed, so longer bonds may be left out.", "The remaining notes are on the crystal's structure and ground state.", "The gap in r²SCAN is typically 20 to 30% too narrow, by our tests."], "caution": "Some of these results are doubtful; see the notes after them.", "structure": {"cell": {"a": 9.517, "c": 8.951}, "sites": [["In", "18f", 0.0331, 0.2492, 0.6442], ["W", "3a", 0, 0, 0], ["O", "18f", 0.0167, 0.1766, 0.8813], ["O", "18f", 0.0193, 0.2186, 0.3945]], "relaxed_in": "r²SCAN", "starting_structure": "a measured one from the Crystallography Open Database"}, "values": {"host_band_gap_eV": 4.69, "stable_charges": [3, 2, 1, 0], "further_charges_may_be_stable": true, "transition_levels": [{"charges": "+3/+2", "above_valence_band_eV": 3.87, "below_conduction_band_eV": 0.82}, {"charges": "+2/+1", "above_valence_band_eV": 3.95, "below_conduction_band_eV": 0.74}, {"charges": "+1/0", "above_valence_band_eV": null, "below_conduction_band_eV": null}], "capture_of_a_carrier": {"charge_before": 2, "captures": "hole", "zero_phonon_line_eV": 3.87, "relaxation_energy_eV": 1.09, "mean_phonon_energy_meV": 75, "huang_rhys_factor": 14.5, "classical_barrier_to_nonradiative_capture_eV": 1.79, "emission_peak_if_radiative_eV": 2.79, "emission_width_at_300_K_eV": 0.71}}, "ground_state": {"method": "r²SCAN", "program": "our DFT code", "energy_above_hull_meV_per_atom": 7, "magnetic_order": "none"}, "notes_on_the_results": {"notes": ["VASP then relaxed the perfect cell and six of the defect's structures in DD-RSH-CAM, on the same lattice. The perfect cell's atoms moved by up to 0.04 Å, which gained 0.14 eV, and the defect's structures were given the same moves beforehand. The valence-band top is the perfect cell's highest level, moved by r²SCAN's step from its k-point to the true top. The gap of 4.69 eV is DD-RSH-CAM's by our DFT code on r²SCAN's structure, plus the 0.11 eV by which relaxing widened it at the cell's k-point. These values leave out spin–orbit coupling, which hardly changes the ground state's gap. DD-RSH-CAM's share of exact exchange falls from 100% at short range to 21% at long range, which is the inverse of the crystal's electronic permittivity, and is half way between at 0.3 Å. Where a band edge is made of d levels whose shell isn't full, DD-RSH-CAM's gap can be far too wide: by 1 to 3 eV in the monoxides from MnO to NiO (Liu et al., 2020, J. Phys.: Condens. Matter 32, 015502). In our tests it is 0.7 eV too wide in TiO₂, whose shell is empty, and in LiCoO₂, whose cobalt has no moment, it is 6.5 eV where HSE06 gives 4.2.", "With r²SCAN, VASP also ran the states that are stable or nearly so in a larger supercell, of 152 atoms whose images lie 12.5 Å apart, but at a charge of +2, a carrier that was held in the first cell didn't stay localised there. So they all keep the first cell's energies, of which that state's is less sure than usual.", "As the Fermi level rises through the gap, the defect's charge goes from +3 to +2, then +1, then 0. (+3/+2) lies 3.87 eV above the valence-band top and 0.82 eV below the conduction-band bottom. (+2/+1) lies 3.95 eV above the valence-band top and 0.74 eV below the conduction-band bottom. (+1/0) isn't settled: at a charge of 0, a further electron may well be held like the one before it, but this method can't show by how much. It isn't known whether the defect can turn negative.", "Counting from the valence-band top, the study from r²SCAN's energies, in HSE06's gap of 3.7 eV, has (+3/+2) at 3.19 eV; (+2/+1) not settled; (+1/0) not settled. That puts (+3/+2) 0.50 eV below HSE06's conduction-band bottom. That study's energy at a charge of +2 isn't plain r²SCAN's, whose self-interaction tends to spread a carrier. The trapped electron's energy is taken from its orbital, as calculated in the same structure without that carrier. Not all of that study's levels are settled.", "At a charge of +3, it has 6 O at 2.14 Å. At a charge of +2, with one unpaired electron and 83% of the atoms' spin on one W, it has 6 O at 2.12 to 2.15 Å. At a charge of +1, with two unpaired electrons and 83% of the atoms' spin on two W, it has 6 O at 2.15 Å.", "The defect's own relaxation in DD-RSH-CAM gained 0.08 eV at +3, 0.08 eV at +2 and 0.20 eV at +1. With self-interaction taken out, the study in r²SCAN traps an electron 0.50 eV from the conduction-band bottom, at a charge of +2. Methods can differ by half an eV or more on such a carrier, even on one structure.", "At a charge of +2 the defect can capture a hole from the valence-band top, which frees 3.87 eV. The atoms then move, by 2.7 amu^½ Å in mass-weighted distance, and give 1.09 eV to phonons, so the emission peaks at 2.79 eV. Of that relaxation, 0.32 eV is the correction for the cell's size, mostly for the ions' polarisation beyond it. The motion and its forces are only those within the cell. By the forces that set off that motion, the phonons' mean energy is 75 meV, and so the Huang–Rhys factor is 14. That makes the band 0.67 eV wide at half its height in the cold, and 0.71 eV at 300 K. The two states' parabolas cross 1.8 eV up, which is the classical barrier to capture without light. Any error in DD-RSH-CAM's gap passes into these energies. Stiff modes rule the phonons' mean energy, so the Huang–Rhys factor is a lower bound. This hybrid's light wasn't checked against measurement.", "These further numbers aren't settled. States at a charge of 0 and −1 aren't counted, since a carrier is held only weakly or loosely, and a distortion that wasn't calculated might trap it. If they are counted, then by DD-RSH-CAM's own states, at +3, +2, +1, 0 and −1, (+1/0) lies 0.16 eV below the conduction-band bottom, and the uncounted state at a charge of −1 misses being stable by 0.69 eV. The energy of so spread an electron depends on the cell. At its one k-point, the perfect crystal's lowest empty level lies 0.67 eV above the conduction-band bottom, and the electron gains up to 0.38 eV by exchange with itself.", "The charge +2 is stable by only 0.04 eV, which is within this method's error, so it may not be stable at all."]}, "run_times": {"this_property": ["Our DFT code, r²SCAN DFPT permittivity and Born charges with their ground state (19 atoms, 81 k-points, further k-points of its own for the field's response): 29 s on 16 vCPUs (AMD EPYC).", "Our DFT code, RPA@r²SCAN dielectric matrix at one q-point with its ground state (19 atoms, 4 k-points, 976 empty bands, 150 eV screening cutoff): 15 s on 16 vCPUs (AMD EPYC).", "Our DFT code, DD-RSH-CAM single point (19 atoms, 54 k-points): 64 s on 16 vCPUs (Intel Xeon).", "Our DFT code, DD-RSH-CAM's screened stand-in single point with band energies (19 atoms, 54 k-points, bands at 2 k-points): 90 s on 16 vCPUs (AMD EPYC).", "Our DFT code, r²SCAN single point (19 atoms, 54 k-points): 5 s on 4 vCPUs (Intel Xeon 6975P-C).", "Our DFT code, HSE06 single point with band energies (19 atoms, 54 k-points, bands at 2 k-points): 58 s on 16 vCPUs (AMD EPYC).", "Our DFT code, r²SCAN single point with band energies (19 atoms, 100 k-points, bands at 4 k-points): 14 s on 4 vCPUs (Intel Xeon Platinum 8488C).", "Our DFT code, r²SCAN DFPT Γ-point phonons, permittivity and Born charges with their ground state (19 atoms, 81 k-points, further k-points of its own for the field's response): 52 s on 16 vCPUs (AMD EPYC).", "pydefect, finite-size charge corrections, 49 runs: 2 to 8 s each on 4 vCPUs, summing to 2.5 min.", "Its runs, timed or not, include those on the perfect crystal, and the semilocal search for the defect's structures."]}}